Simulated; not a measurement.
{"formula": "SmCrGe3", "space_group": "P6_3/mmc", "property": "electric field gradients and quadrupole couplings", "method": {"name": "r²SCAN", "program": "our DFT code", "known_error": "In our tests on 74 crystals, none a known magnet or with a U, 83 quadrupole couplings lay typically 10% from the measured ones, but small ones can be far off, and in four salts with nearly degenerate d orbitals Fe's Mössbauer splittings were mostly 1.6 to 3 times too large."}, "notes": ["The gradients are for atoms at rest. Vzz is the tensor's principal value of largest size. A coupling is the size of eQVzz/h, for the isotope's tabulated quadrupole moment Q (Stone, IAEA, INDC(NDS)-0833, 2021).", "In our tests on five metals of lanthanides with 4f in the core, each relaxed in both codes, our DFT code's and VASP's gradients at atoms other than the lanthanide and Pt differed by up to a quarter, and small ones and their asymmetries by more.", "Any hyperfine field from the 4f moments of Sm is left out.", "The remaining notes are on the crystal's structure and ground state.", "Sm is calculated as trivalent, with its 4f electrons held in the core, so their moment and levels are left out. Its PAW file is pslibrary's, regenerated with an added f projector that was set by agreement with VASP.", "r²SCAN puts the magnetic metals Cr, Fe and Co too low in energy beside many of their compounds, so one that has been made can seem unstable, most of all where that element is among its competing phases.", "r²SCAN can give a metal moments that are too large, or that the real one lacks, and can choose the wrong order."], "caution": "Some of these results are doubtful; see the notes after them.", "structure": {"cell": {"a": 6.114, "c": 5.832}, "sites": [["Sm", "2c", "1/3", "2/3", 0.25], ["Cr", "2a", 0, 0, 0], ["Ge", "6h", 0.8045, 0.609, 0.25]], "relaxed_in": "r²SCAN", "starting_structure": "a calculated one from the Materials Project"}, "values": {"sites": {"Sm": {"Vzz_1e21_V_per_m2": null}, "Cr": {"Vzz_1e21_V_per_m2": -1.71, "asymmetry": 0.0, "Vzz_axis": "along c", "isotope": "53Cr", "quadrupole_coupling_size_MHz": 6.22, "highest_NQR_line_MHz": 3.11}, "Ge": {"Vzz_1e21_V_per_m2": -1.77, "asymmetry": 0.13, "isotope": "73Ge", "quadrupole_coupling_size_MHz": 8.4, "highest_NQR_line_MHz": 1.4}}}, "ground_state": {"method": "r²SCAN", "program": "our DFT code", "energy_above_hull_meV_per_atom": 60, "magnetic_order_without_4f_moments": "antiferromagnetic"}, "notes_on_the_results": {"notes": ["In 10²¹ V/m², Vzz comes out as +3.79 (asymmetry 0.00) at Sm. That isn't given as a value, since the 4f electrons are frozen as a round shell, which leaves out their own gradient.", "By Löwdin's projections, Cr's d orbitals hold 5.19 electrons, and dxy + dx²−y² − (dxz + dyz)/2 − dz² is −0.04, with z along the axis of Vzz. These counts move charge from anions to cations, so they compare only between sites with like neighbours, and to about 0.03 electron. A positive imbalance makes Vzz more positive, but uneven p orbitals, which aren't counted, often outweigh it.", "At Ge, a coarser mesh of k-points may change the gradient by up to a quarter, or by 0.04 × 10²¹ V/m² where it is small.", "The gradients are those of the magnetic state, whose order, uneven filling of the orbitals or slight distortion can give a site a gradient or an asymmetry that the structure's symmetry forbids. Where it makes a site's atoms differ, the largest is given. Vzz runs from +2.81 to +3.79 at Sm and from −1.77 to −1.42 at Ge. An NQR line leaves out the hyperfine field of that order, which would split it."]}, "run_times": {"this_property": ["Our DFT code, r²SCAN single point with electric field gradients, 2 runs (20 atoms, spin-polarised): 34 s (320 k-points) and 61 s (726 k-points) on 16 vCPUs (AMD EPYC).", "Our DFT code, r²SCAN single point (20 atoms, 320 k-points, spin-polarised): 42 s on 16 vCPUs (AMD EPYC).", "Together these used 37 vCPU-minutes."]}}